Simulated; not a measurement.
{"formula": "Au4Bi", "space_group": "Imma", "property": "Mössbauer parameters", "of": {"nucleus": "197Au"}, "method": {"name": "r²SCAN", "program": "dft", "known_error": "Those of linear gold(I) were 11 to 38% too small, and those of square-planar gold(III) up to 1.9 mm/s off, most of all where the measured one is near zero."}, "notes": ["Spin–orbit coupling is left out, which can move the gradients at and beside Au and Bi. In our tests it moved some heavy elements' by next to nothing, and Bi's in Bi₂Se₃ by over half."], "caution": "The crystal's structure or ground state is in some doubt; see the notes after the results.", "values": {"sites": {"Au1": {"isomer_shift_mm_per_s": null, "quadrupole_splitting_mm_per_s": 1.38, "Vzz_1e21_V_per_m2": 12.0, "asymmetry": 0.73, "Vzz_axis": "along a"}, "Au2": {"isomer_shift_mm_per_s": null, "quadrupole_splitting_mm_per_s": -0.28, "Vzz_1e21_V_per_m2": -2.54, "asymmetry": 0.46, "Vzz_axis": "along a"}, "Au3": {"isomer_shift_mm_per_s": null, "quadrupole_splitting_mm_per_s": 0.44, "Vzz_1e21_V_per_m2": 3.96, "asymmetry": 0.5, "Vzz_axis": "at 73° to its shortest bond (to Au)"}}}, "structure": {"cell": {"a": 4.805, "b": 5.894, "c": 14.223}, "sites": [["Au", "4a", 0, 0, 0], ["Au", "4e", 0, 0.25, 0.3692], ["Au", "8h", 0, -0.0008, 0.8045], ["Bi", "4e", 0, 0.25, 0.586]], "relaxed_in": "r²SCAN", "starting_structure": "a calculated one from the Alexandria database"}, "ground_state": {"method": "r²SCAN", "program": "dft", "energy_above_hull_meV_per_atom": 86, "magnetic_order": "none"}, "notes_on_the_results": {"notes": ["The parameters are for atoms at rest. Velocities are for the γ ray of 77.3 keV. The splitting has the sign of eQVzz, for the ground level's tabulated quadrupole moment Q of +547 mb (Stone, IAEA, INDC(NDS)-0833, 2021). A site's number counts its element's sites in the structure's order.", "At Au1 the isomer shift comes out as +0.93 mm/s.", "At Au2 the isomer shift comes out as +0.11 mm/s.", "At Au3 the isomer shift comes out as +0.28 mm/s.", "By Löwdin's projections in the DFT code, Au1's d orbitals hold 9.75 electrons, and dxy + dx²−y² − (dxz + dyz)/2 − dz² is +0.01, with z along the axis of Vzz; Au2's d orbitals hold 9.75 electrons, and dxy + dx²−y² − (dxz + dyz)/2 − dz² is −0.05, with z along the axis of Vzz; Au3's d orbitals hold 9.77 electrons, and dxy + dx²−y² − (dxz + dyz)/2 − dz² is −0.02, with z along the axis of Vzz. These counts move charge from anions to cations, so they compare only between sites with like neighbours, and to about 0.03 electron. A positive imbalance makes Vzz more positive, but uneven p orbitals, which aren't counted, often outweigh it.", "The isomer shift is against a source in Pt, from the density at the nucleus by a straight line that is fitted to the measured shifts of 12 sites. It misses those by nearly a fifth of their range, so the shift isn't given as a value.", "The remaining notes are on the crystal's structure and ground state.", "Started from a learned potential's guess instead, DFT relaxes the crystal into another form, with space group Imma and 20.60 Å³ per atom, which is 34 meV per atom lower, and which the energy above the hull doesn't count."]}, "run_times": {"this_property": ["r²SCAN single point with electric field gradients (10 atoms, 1,920 k-points): 84 s on 16 vCPUs (Intel Xeon).", "r²SCAN single point with electric field gradients on a coarser k-mesh as a check (10 atoms, 1,125 k-points): 2.1 min on 4 vCPUs (Intel Xeon).", "r²SCAN single point (10 atoms, 480 k-points): 25 s on 4 vCPUs (AMD EPYC).", "Together these used 33 vCPU-minutes."]}}